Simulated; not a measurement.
{"material": "amorphous SiO₂/largely crystalline HfO₂ with an oxide layer of 50% Ca and 50% Ce, at 10.9×10¹⁴ cations/cm²", "family": "thinner and thicker dipole layers between amorphous silica and largely crystalline hafnia", "design": {"dopant": "Ca", "codopant": "Ce", "share": 50, "cations": 12}, "added_cations_1e14_per_cm2": {"Ca": 5.44, "Ce": 5.44}, "method": "Learned potentials made this structure. NEP89 quenched the two films, and PET-MAD relaxed them, and then, with every mass set to 25 u, melted the middle of the stack at 5000 K, held it at 3200 K for 4.5 ps, cooled it to 1400 K in 9 ps and then to 100 K, and relaxed it. r²SCAN at 500 eV (PAW, Γ point, dipole correction) then relaxed it for up to 12 steps, towards 0.12 eV/Å. Atoms tagged 0 stayed where the potentials put them, and those tagged 2 moved as one body. The undoped stacks' and crystalline oxides' values were calculated beforehand in the DFT code, with the same PAW files. A threshold shift is the vacuum step of a blank, which is the same stack with a layer of HfO₂, less this stack's. The blank's layer has as many cations as this one. What HSE06 adds to the blank is taken from a blank with eight. No cell was tested for whether bonds still join the silica to the hafnia.", "check_against_measurements": "At this dose the method failed its check. With La, Al and Y, mean shifts from the blank were 0.37 V off, where predicting no shift gives 0.29, though the three came out in the measured order. From the stack with no layer, which wasn't the check's zero, they were 0.20 V off. The measured values were interpolated or scaled from other doses, and the other elements and quantities are unchecked at this one. No measured shift was compared for Ca. No measured shift was compared for Ce.", "limits": "There is no silicon channel, gate metal or fixed charge, and the layer was put at the interface by hand. The potentials have no explicit long-range electrostatics. PET-MAD's energies favour large dipoles more than r²SCAN's do, so it probably exaggerates differences between layers. The slab's free faces can set its gap. The melt's height is fixed by an assumed volume for each oxide, which the added thickness mostly repeats.", "note": "This is one small glass. Its step scatters from glass to glass by 0.6 to 1.2 V, depending on the layer, so only the mean of many is a prediction. A state's shares are as the DFT code divides it among the atoms, and another division would give other shares.", "zero_of_the_shifts": "The blank only adds HfO₂ to HfO₂, which should shift nothing, yet its vacuum step lies 0.41 ± 0.05 V from that of the stack with no layer, for an unknown cause. So the zero of these shifts is unsure by about that much, and those from the blank were mostly more negative than the measured ones.", "threshold_shift_of_all_cells_V": {"mean": -0.842, "standard_error": 0.06, "cells": 122, "mean_from_the_stack_with_no_layer": -0.416}, "r2SCAN": {"vacuum_step_hafnia_less_silica_eV": -1.516, "slab_gap_eV": 1.514, "highest_filled_state_shares": {"Si": 0.02, "O": 0.91, "Hf": 0.0, "Ca": 0.01, "Ce": 0.06}, "lowest_empty_state_shares": {"Si": 0.0, "O": 0.03, "Hf": 0.0, "Ca": 0.0, "Ce": 0.97}, "threshold_shift_V": -0.56, "largest_force_left_eV_per_angstrom": 0.048, "dopants": {"Ca": {"effective_coordination_number": 5.42, "oxygen_bond_angstrom": 2.394, "share_of_its_oxygens_on_Si": 0.37, "share_of_its_oxygens_on_Hf": 0.63}, "Ce": {"effective_coordination_number": 4.75, "oxygen_bond_angstrom": 2.236, "share_of_its_oxygens_on_Si": 0.57, "share_of_its_oxygens_on_Hf": 0.37}}, "Si_O_Si_bridges": 37, "oxygens_on_one_Si": 21, "O_O_bonds": 0}, "structure_from_the_learned_potentials": {"cell_angstrom": [10.5, 10.5, 30.0], "elements": "Si Si Si O O Si O Si O O O O O Si O Si O Si O O O Si O O Si O O O O O Si Si Si O Si Si O Si O O O O Si O Si O O O O O Si Si O O O Si Si O O O Si O O Si O O O O O O O O Hf O O O Hf O O O O O O O O O O O Hf Hf O O O O Hf O Hf Hf Hf Hf Hf O O O O Hf O Hf O Hf Hf O O O O Hf O O Hf O Hf Hf Hf O O Hf Hf O Hf Hf O O O O Hf O O O O O O O O O Ca O O O O Ca Ce O Ce O O O Ce Ca O Ca O Ce Ce Ce O O Ca Ca O O O O O O", "tags": "100000100111101010100010000011111100110000011010001111111110111101101000122212212212222111111221112121211212122211211122211221112212212111221221111111111111111111111111111111", "positions_angstrom": [[2.15, 10.283, 15.855], [4.351, 6.326, 8.664], [2.448, 8.462, 7.815], [2.838, 4.144, 5.975], [7.627, 9.33, 5.117], [5.653, 1.527, 7.564], [5.099, 0.834, 8.931], [7.677, 0.293, 5.812], [6.146, 0.677, 6.245], [5.693, 5.774, 12.113], [7.183, 9.127, 10.646], [3.974, 6.523, 10.212], [2.608, 7.175, 17.584], [7.079, 5.138, 5.918], [9.048, 0.99, 9.517], [1.261, 4.443, 6.225], [1.866, 3.78, 10.196], [0.442, 7.311, 6.166], [3.811, 9.954, 10.77], [1.574, 8.473, 6.432], [0.241, 3.421, 5.424], [9.214, 2.897, 5.74], [0.331, 4.925, 12.412], [8.537, 1.519, 5.081], [8.112, 7.9, 5.747], [5.745, 7.101, 8.506], [7.882, 7.853, 7.368], [10.353, 6.924, 7.617], [0.882, 6.062, 10.032], [7.353, 2.552, 11.507], [0.207, 7.395, 9.186], [10.019, 0.604, 10.801], [8.144, 7.854, 10.772], [9.638, 8.124, 10.135], [7.291, 6.694, 8.357], [4.309, 4.074, 6.654], [2.658, 1.91, 12.132], [5.818, 0.845, 14.487], [3.362, 9.729, 8.163], [4.557, 2.524, 6.966], [8.149, 4.062, 5.356], [8.451, 0.153, 7.23], [8.473, 1.536, 8.098], [0.287, 2.039, 11.067], [3.638, 0.236, 9.393], [7.405, 5.312, 7.509], [1.441, 8.387, 9.063], [3.285, 7.091, 7.729], [7.002, 2.208, 8.168], [9.685, 7.836, 5.313], [7.003, 6.226, 13.023], [1.424, 5.946, 11.874], [7.83, 6.54, 9.835], [2.052, 1.254, 15.058], [4.165, 7.834, 12.645], [0.812, 2.386, 15.112], [1.918, 2.256, 10.777], [9.647, 4.118, 9.957], [7.509, 7.831, 20.616], [4.376, 4.826, 8.088], [4.236, 6.438, 11.815], [8.052, 7.249, 12.26], [2.964, 5.428, 12.184], [0.602, 4.445, 9.42], [0.984, 4.418, 7.845], [2.541, 1.428, 9.501], [8.968, 0.293, 11.986], [9.368, 2.627, 7.338], [5.338, 2.141, 15.309], [7.318, 6.586, 5.183], [1.026, 5.926, 5.587], [5.529, 4.662, 5.728], [1.253, 9.798, 20.744], [3.817, 6.404, 23.096], [6.304, 1.158, 24.856], [3.817, 9.904, 23.098], [6.511, 2.978, 20.693], [6.347, 6.405, 22.899], [1.1, 6.4, 22.92], [5.064, 4.573, 21.255], [6.304, 4.656, 24.853], [3.505, 1.15, 24.916], [5.636, 1.146, 21.102], [8.744, 8.152, 24.919], [1.059, 4.651, 24.876], [6.304, 8.161, 24.849], [9.074, 2.897, 23.104], [10.457, 6.108, 15.927], [6.435, 9.773, 20.66], [4.416, 5.967, 16.847], [5.069, 8.213, 21.228], [10.313, 4.595, 21.311], [5.469, 3.093, 18.976], [6.346, 9.911, 22.895], [2.356, 6.401, 24.499], [0.278, 3.348, 19.06], [0.958, 6.432, 20.819], [9.078, 4.477, 19.457], [10.192, 1.149, 23.399], [4.716, 8.127, 14.67], [7.597, 9.902, 24.484], [2.283, 4.946, 20.611], [1.101, 9.902, 22.918], [2.942, 2.569, 19.958], [0.798, 10.15, 10.771], [2.356, 2.9, 24.499], [7.444, 4.966, 20.515], [10.189, 4.649, 23.402], [0.17, 9.639, 19.094], [7.597, 6.402, 24.486], [2.356, 9.902, 24.5], [9.073, 9.9, 23.102], [10.317, 8.186, 21.315], [2.974, 10.266, 19.963], [6.349, 2.9, 22.896], [1.215, 3.003, 20.785], [0.127, 2.394, 16.579], [6.054, 5.039, 16.468], [7.597, 2.898, 24.485], [3.504, 8.151, 24.915], [4.935, 4.654, 23.38], [3.846, 4.332, 19.496], [6.074, 6.456, 20.748], [1.101, 2.896, 22.917], [3.82, 2.903, 23.1], [9.12, 8.364, 19.459], [6.925, 9.464, 16.978], [4.856, 6.21, 19.095], [4.934, 8.155, 23.378], [4.936, 1.154, 23.379], [2.218, 7.886, 20.424], [1.06, 8.153, 24.876], [8.743, 4.648, 24.917], [8.189, 2.622, 19.73], [10.19, 8.152, 23.401], [1.641, 3.778, 15.018], [0.358, 1.176, 21.149], [5.654, 9.804, 18.764], [1.06, 1.153, 24.876], [8.746, 1.148, 24.918], [7.35, 0.884, 13.919], [9.074, 6.401, 23.107], [3.503, 4.653, 24.914], [0.528, 9.652, 13.467], [1.252, 7.61, 14.869], [5.011, 0.66, 13.078], [3.151, 4.494, 17.622], [6.433, 7.052, 14.29], [8.187, 10.16, 19.859], [4.147, 1.171, 18.692], [9.333, 10.425, 14.564], [8.234, 8.92, 15.388], [2.254, 9.672, 12.305], [7.882, 4.937, 13.43], [10.154, 2.147, 13.996], [3.606, 6.518, 15.098], [6.756, 0.591, 11.56], [8.004, 6.344, 16.132], [10.103, 6.384, 19.307], [9.576, 1.152, 18.486], [5.638, 9.954, 15.351], [0.74, 4.65, 16.982], [3.568, 8.495, 18.7], [9.138, 3.566, 12.169], [7.815, 0.721, 16.979], [8.764, 4.545, 17.521], [6.895, 3.029, 16.877], [3.556, 2.861, 13.93], [1.366, 7.442, 12.384], [8.046, 8.007, 17.829], [2.928, 9.285, 14.746], [5.247, 7.886, 16.729], [3.046, 10.337, 17.189], [0.646, 9.723, 16.042]]}, "structure_after_r2SCAN": {"cell_angstrom": [10.5, 10.5, 30.0], "elements": "Si Si Si O O Si O Si O O O O O Si O Si O Si O O O Si O O Si O O O O O Si Si Si O Si Si O Si O O O O Si O Si O O O O O Si Si O O O Si Si O O O Si O O Si O O O O O O O O Hf O O O Hf O O O O O O O O O O O Hf Hf O O O O Hf O Hf Hf Hf Hf Hf O O O O Hf O Hf O Hf Hf O O O O Hf O O Hf O Hf Hf Hf O O Hf Hf O Hf Hf O O O O Hf O O O O O O O O O Ca O O O O Ca Ce O Ce O O O Ce Ca O Ca O Ce Ce Ce O O Ca Ca O O O O O O", "tags": "100000100111101010100010000011111100110000011010001111111110111101101000122212212212222111111221112121211212122211211122211221112212212111221221111111111111111111111111111111", "positions_angstrom": [[2.154, 10.271, 15.731], [4.351, 6.326, 8.664], [2.448, 8.462, 7.815], [2.838, 4.144, 5.975], [7.627, 9.33, 5.117], [5.653, 1.527, 7.564], [5.11, 0.831, 8.93], [7.677, 0.293, 5.812], [6.146, 0.677, 6.245], [5.703, 5.741, 12.049], [7.217, 9.098, 10.668], [3.939, 6.513, 10.198], [2.506, 7.228, 17.325], [7.079, 5.138, 5.918], [9.009, 0.975, 9.518], [1.261, 4.443, 6.225], [1.877, 3.765, 10.185], [0.442, 7.311, 6.166], [3.846, 9.98, 10.771], [1.574, 8.473, 6.432], [0.241, 3.421, 5.424], [9.214, 2.897, 5.74], [0.34, 4.904, 12.388], [8.537, 1.519, 5.081], [8.112, 7.9, 5.747], [5.745, 7.101, 8.506], [7.882, 7.853, 7.368], [10.353, 6.924, 7.617], [0.901, 6.041, 10.021], [7.346, 2.561, 11.415], [0.225, 7.376, 9.182], [10.001, 0.601, 10.778], [8.167, 7.817, 10.772], [9.661, 8.082, 10.148], [7.291, 6.694, 8.357], [4.309, 4.074, 6.654], [2.62, 1.868, 12.09], [5.828, 0.885, 14.429], [3.362, 9.729, 8.163], [4.557, 2.524, 6.966], [8.149, 4.062, 5.356], [8.451, 0.153, 7.23], [8.473, 1.536, 8.098], [0.275, 2.037, 11.0], [3.65, 0.232, 9.386], [7.405, 5.312, 7.509], [1.46, 8.365, 9.075], [3.285, 7.091, 7.729], [7.002, 2.208, 8.168], [9.685, 7.836, 5.313], [7.004, 6.175, 12.978], [1.444, 5.91, 11.852], [7.838, 6.518, 9.826], [2.053, 1.214, 14.901], [4.188, 7.827, 12.565], [0.835, 2.356, 14.965], [1.906, 2.23, 10.733], [9.658, 4.115, 9.936], [7.387, 7.809, 20.477], [4.376, 4.826, 8.088], [4.24, 6.406, 11.785], [8.093, 7.171, 12.244], [2.984, 5.385, 12.173], [0.618, 4.439, 9.413], [0.984, 4.418, 7.845], [2.543, 1.418, 9.459], [8.964, 0.329, 11.978], [9.368, 2.627, 7.338], [5.323, 2.135, 15.297], [7.318, 6.586, 5.183], [1.026, 5.926, 5.587], [5.529, 4.662, 5.728], [1.128, 9.784, 20.603], [3.69, 6.392, 22.954], [6.177, 1.146, 24.713], [3.69, 9.892, 22.956], [6.393, 2.978, 20.563], [6.219, 6.392, 22.756], [0.972, 6.388, 22.777], [4.938, 4.568, 21.118], [6.176, 4.643, 24.711], [3.377, 1.138, 24.774], [5.52, 1.135, 20.946], [8.616, 8.14, 24.777], [0.931, 4.639, 24.734], [6.177, 8.148, 24.706], [8.946, 2.885, 22.962], [10.388, 6.051, 15.813], [6.329, 9.75, 20.53], [4.363, 5.951, 16.733], [4.944, 8.201, 21.089], [10.183, 4.575, 21.166], [5.353, 3.093, 18.855], [6.218, 9.899, 22.752], [2.228, 6.389, 24.357], [0.162, 3.309, 18.922], [0.842, 6.423, 20.689], [8.97, 4.467, 19.336], [10.064, 1.137, 23.257], [4.706, 8.1, 14.575], [7.469, 9.89, 24.341], [2.151, 4.929, 20.459], [0.973, 9.89, 22.776], [2.822, 2.562, 19.814], [0.771, 10.149, 10.715], [2.228, 2.888, 24.356], [7.315, 4.962, 20.348], [10.061, 4.637, 23.259], [0.061, 9.611, 18.956], [7.469, 6.39, 24.344], [2.228, 9.889, 24.357], [8.946, 9.888, 22.96], [10.192, 8.167, 21.177], [2.838, 10.261, 19.829], [6.221, 2.888, 22.754], [1.102, 2.986, 20.644], [0.099, 2.318, 16.41], [6.012, 5.041, 16.396], [7.469, 2.886, 24.343], [3.376, 8.139, 24.773], [4.808, 4.642, 23.238], [3.724, 4.324, 19.365], [5.943, 6.451, 20.612], [0.974, 2.883, 22.775], [3.692, 2.89, 22.958], [9.01, 8.338, 19.338], [6.848, 9.445, 16.873], [4.714, 6.215, 18.962], [4.807, 8.143, 23.235], [4.809, 1.142, 23.237], [2.09, 7.863, 20.261], [0.932, 8.141, 24.734], [8.615, 4.636, 24.775], [8.062, 2.616, 19.594], [10.062, 8.14, 23.259], [1.664, 3.744, 14.929], [0.231, 1.162, 20.992], [5.554, 9.772, 18.647], [0.933, 1.141, 24.734], [8.619, 1.136, 24.776], [7.359, 0.921, 13.872], [8.946, 6.389, 22.965], [3.375, 4.641, 24.772], [0.486, 9.572, 13.405], [1.257, 7.572, 14.891], [5.02, 0.83, 13.01], [3.039, 4.515, 17.499], [6.429, 7.026, 14.223], [8.09, 10.136, 19.756], [4.076, 1.153, 18.613], [9.335, 10.415, 14.503], [8.204, 8.936, 15.315], [2.216, 9.619, 12.247], [7.854, 4.873, 13.403], [10.199, 2.151, 13.83], [3.608, 6.477, 14.957], [6.738, 0.612, 11.5], [7.984, 6.311, 16.03], [9.996, 6.362, 19.172], [9.469, 1.13, 18.416], [5.625, 9.947, 15.205], [0.664, 4.565, 16.856], [3.444, 8.492, 18.552], [9.146, 3.544, 12.113], [7.72, 0.704, 16.925], [8.719, 4.5, 17.39], [6.815, 3.023, 16.852], [3.606, 2.849, 13.817], [1.396, 7.41, 12.344], [7.95, 7.97, 17.713], [2.924, 9.264, 14.632], [5.19, 7.874, 16.62], [3.059, 10.35, 17.052], [0.66, 9.71, 15.963]]}, "run_times": ["melt and quench of 2 cells with the learned potential PET-MAD, 64 runs (174 atoms): 2,897 to 6,172 s each on 4 vCPUs (AMD EPYC, Intel Xeon).", "r²SCAN relaxation, 128 runs (174 atoms): 492 to 6,508 s each on 16 vCPUs (AMD EPYC, Intel Xeon).", "HSE06 single point, 3 runs (174 atoms): 1,021 to 1,399 s each on 16 vCPUs (Intel Xeon)."]}